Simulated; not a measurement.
{"formula": "YCd4O(BO3)3", "space_group": "Cm", "property": "relaxed structure and ground state", "method": {"name": "r²SCAN+D4", "program": "dft", "in_general": "The crystal is relaxed with density functional theory in a plane-wave PAW code, using r²SCAN+D4, with spin. That is r²SCAN, a meta-GGA functional, with the D4 correction for dispersion forces. DFT starts from a learned potential's guess (PET-MAD or PET-OMat) where that lies near the starting structure, and from the starting structure too where the guess goes far. A few collinear magnetic orders are tried wherever a moment survives, and the relaxation keeps the starting symmetry unless such an order lowers it. All this is at 0 K, for perfectly ordered crystals, without zero-point energy, spin–orbit coupling or a Hubbard U. D4 adds an attraction between pairs of atoms, whose strength goes by their elements, their numbers of neighbours and their estimated charges, and a term for triples. For many elements the pairs' strength can change abruptly with the number of neighbours, which put steps of up to 40 meV per atom in the energies of their measured crystals as we scaled the cells. Such steps turned up with Be, Na, Mg, K, Ca, Cr, Mn, Fe, Co, Ni, Rb, Sr, Tc, Ru, Pd, In, Sn, Cs, Ba, Eu, Re, Os, Tl and Pb, though seldom with some of them. Smaller ones, of up to about 7 meV per atom, also turned up with some of the other elements, most often Mo and W."}, "structure": {"cell": {"a": 7.903, "b": 15.676, "c": 3.48, "beta": 99.91}, "sites": [["Y", "2a", 0.0007, 0, -0.0063], ["Cd", "4b", 0.1402, 0.3883, 0.3353], ["Cd", "4b", 0.2616, 0.1843, 0.6316], ["B", "2a", 0.3694, 0, 0.7059], ["B", "4b", 0.4519, 0.304, 0.0863], ["O", "2a", 0.1952, 0, 0.5799], ["O", "2a", 0.8235, 0, 0.4218], ["O", "4b", 0.0887, 0.1415, 0.0654], ["O", "4b", 0.2904, 0.3241, 0.8921], ["O", "4b", 0.4558, 0.0765, 0.7683], ["O", "4b", 0.4771, 0.2327, 0.3151]], "relaxed_in": "r²SCAN+D4", "starting_structure": "a measured one from the Crystallography Open Database", "before_relaxation": {"space_group": "Cm", "cell": {"a": 7.963, "b": 15.793, "c": 3.471, "beta": 100.09}, "sites": [["Y", "2a", 0, 0, 0], ["Cd", "4b", 0.1462, 0.388, 0.3361], ["Cd", "4b", 0.2625, 0.1785, 0.6401], ["B", "2a", 0.374, 0, 0.7052], ["B", "4b", 0.449, 0.302, 0.0752], ["O", "2a", 0.2026, 0, 0.5902], ["O", "2a", 0.8226, 0, 0.4242], ["O", "4b", 0.0844, 0.1422, 0.0782], ["O", "4b", 0.2881, 0.3209, 0.8862], ["O", "4b", 0.4615, 0.0763, 0.7642], ["O", "4b", 0.4723, 0.2302, 0.3012]]}}, "values": {"volume_Å3_per_atom": 11.8, "density_g_per_cm3": 5.72, "formation_energy_eV_per_atom": -2.281, "band_gap_eV": 2.7, "least_direct_gap_eV": 2.85, "magnetic_order": "none"}, "measured": ["Measured at an unlisted temperature: a = 7.963 Å, b = 15.793 Å, c = 3.471 Å and β = 100.09° (Zou et al., Journal of Materials Chemistry, 2012; COD 7208620). The relaxed volume is 1.2% smaller. In the measured cell, the relaxed fractional coordinates put every atom within 0.10 Å of its measured place."], "notes_on_the_results": {"notes": ["Relaxed YCd₄O(BO₃)₃: space group Cm, 18 atoms in the primitive cell, 11.80 Å³ per atom, 5.72 g/cm³", "Neighbours: Y has 6 O at 2.21 to 2.33 Å [YO₆ octahedron, angles 76 to 103°]. Cd1 has 6 O at 2.26 to 2.34 Å [CdO₆ octahedron, angles 79 to 103°]. Cd2 has 7 O (5 at 2.28 to 2.37 and 2 at 2.67 to 2.78 Å) [1 more O at 2.94 Å]. B1 and B2 have 3 O at 1.37 to 1.39 Å. O1 has 1 B at 1.37 Å and 2 Y at 2.28 and 2.33 Å. O2 has 2 Y at 2.21 and 2.23 Å and 2 Cd at 2.26 Å. O3 has 1 B at 1.39 Å, 2 Cd at 2.30 Å and 1 Y at 2.33 Å. O4 and O5 have 1 B at 1.37 to 1.38 Å and 3 Cd at 2.28 to 2.37 Å. O6 has 1 B at 1.37 Å and 4 Cd (2 at 2.29 to 2.31 and 2 at 2.67 to 2.78 Å). The shortest Cd–B distance is 2.73 Å, Cd–Cd 3.45 Å, Y–Y 3.48 Å and Y–Cd 3.71 Å.", "Formation energy: −2.281 eV per atom, from hcp Y (space group P6_3/mmc, ferromagnetic in r²SCAN+D4, unlike the real metal; the moments lower it by about 40 meV per atom), hcp Cd (space group P6_3/mmc), α-rhombohedral B (space group R-3m) and O₂ molecules.", "Magnetism: no moments survive from a start with parallel spins.", "Band gap (r²SCAN+D4): 2.70 eV, indirect, from the zone-boundary point k = (0, 1, 0) to Γ. The least direct gap is 2.85 eV, at Γ. Here k is in the reciprocal axes of the conventional cell."]}, "run_times": {"this_calculation": ["r²SCAN+D4 single point (18 atoms, 48 k-points, spin-polarised): 27 s on 4 vCPUs (Intel Xeon).", "r²SCAN+D4 single point (18 atoms, 192 k-points): 8 s on 16 vCPUs (AMD EPYC).", "r²SCAN+D4 relaxation (18 atoms, 48 k-points, 6 steps): 10 s on 16 vCPUs (Intel Xeon).", "r²SCAN+D4 single point with band energies (18 atoms, 48 k-points, bands at 96 k-points): 10 s on 16 vCPUs (AMD EPYC).", "r²SCAN+D4 single point with band energies (18 atoms, 48 k-points, bands at 10 k-points): 11 s on 4 vCPUs (Intel Xeon).", "Together these used 10 vCPU-minutes."]}}